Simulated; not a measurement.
{"formula": "Sc2PtZn2", "space_group": "Cmmm", "property": "electric field gradients and quadrupole couplings", "method": {"name": "r²SCAN", "program": "dft", "known_error": "These runs use's own PAW data, which differ from the ground state's."}, "notes": ["The gradients are for atoms at rest. Vzz is the tensor's principal value of largest size. A coupling is the size of eQVzz/h, for the isotope's tabulated quadrupole moment Q (Stone, IAEA, INDC(NDS)-0833, 2021).", "Spin–orbit coupling is left out, which can move the gradients at and beside Pt. In our tests it moved some heavy elements' by next to nothing, and Bi's in Bi₂Se₃ by over half.", "We haven't compared a gradient at Pt with measurement, so the known error doesn't cover it."], "caution": "Some of these results are doubtful; see the notes after them.", "structure": {"cell": {"a": 4.053, "b": 13.35, "c": 3.16}, "sites": [["Sc", "4i", 0, 0.1112, 0], ["Pt", "2c", 0.5, 0, 0.5], ["Zn", "4j", 0, 0.3004, 0.5]], "relaxed_in": "r²SCAN", "starting_structure": "a calculated one from the Alexandria database"}, "values": {"sites": {"Sc": {"Vzz_1e21_V_per_m2": 1.98, "asymmetry": 0.52, "isotope": "45Sc", "quadrupole_coupling_size_MHz": 10.6, "highest_NQR_line_MHz": 2.2}, "Pt": {"Vzz_1e21_V_per_m2": -18.2, "asymmetry": 0.75, "Vzz_axis": "along b (towards a neighbouring Zn)"}, "Zn": {"Vzz_1e21_V_per_m2": 8.54, "asymmetry": 0.12, "isotope": "67Zn", "quadrupole_coupling_size_MHz": 25.2, "highest_NQR_line_MHz": 7.53}}}, "ground_state": {"method": "r²SCAN", "program": "dft", "energy_above_hull_meV_per_atom": 93, "magnetic_order": "none"}, "notes_on_the_results": {"notes": ["By Löwdin's projections in the DFT code, Pt's d orbitals hold 9.06 electrons, and dxy + dx²−y² − (dxz + dyz)/2 − dz² is +0.01, with z along the axis of Vzz. These counts move charge from anions to cations, so they compare only between sites with like neighbours, and to about 0.03 electron. A positive imbalance makes Vzz more positive, but uneven p orbitals, which aren't counted, often outweigh it.", "The gradient at Pt is what is left of large parts that cancel.", "At Sc and Zn, a coarser mesh of k-points may change the gradient by up to a quarter, or by 0.04 × 10²¹ V/m² where it is small."]}, "run_times": {"this_property": ["r²SCAN single point with electric field gradients (5 atoms, 4,480 k-points): 43 s on 4 vCPUs (Intel Xeon).", "r²SCAN single point with electric field gradients on a coarser k-mesh as a check (5 atoms, 2,176 k-points): 29 s on 4 vCPUs (Intel Xeon).", "r²SCAN single point (5 atoms, 1,080 k-points): 27 s on 4 vCPUs (Intel Xeon).", "Together these used 6.6 vCPU-minutes."]}}